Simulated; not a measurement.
{"formula": "RuSbAs", "space_group": "Pmn2_1", "property": "refractive index and optical absorption", "method": {"name": "r²SCAN by independent particles, moved to HSE06's gap, without excitons, local fields, phonons or spin–orbit coupling", "program": "dft", "known_error": "In our tests on 54 crystals with direct gaps over 1.2 eV, it missed the refractive index measured below the gap by 3% on average, while Abbe numbers were about a quarter too high, and absorption near the edge was often only half the measured."}, "notes": ["If p, d or f levels of Sb form a band edge, spin–orbit coupling mixes them, which can brighten a weak or forbidden transition, though not one that parity forbids, and can shrink the spread between polarisations.", "The onsets share the error of HSE06's gap. In our tests on 13 compounds of Ru, Rh or Os without moments, to which it gave under 2.3 eV, HSE06's gap was always wider than the measured one, by 0.35 eV on average.", "Coordinates of k are in the reciprocal axes of the conventional cell."], "caution": "Some of these results are doubtful; see the notes after them.", "values": {"refractive_index_at_long_wavelengths": 4.35, "electronic_permittivity": 18.9, "refractive_index_at_589_nm": 4.76, "refractive_index_at_589_nm_by_polarisation": {"along a": 4.41, "along b": 4.84, "along c": 5.04}, "birefringence_at_long_wavelengths": 0.702, "birefringence_at_589_nm": 0.623, "abbe_number": null, "onset_of_direct_absorption_at_1_per_μm_eV": 1.2, "onset_above_band_gap_eV": 0.55, "onset_of_direct_absorption_at_10_per_μm_eV": 1.44, "direct_absorption_at_589_nm_per_μm": 23, "efficiency_of_an_ideal_solar_cell_0.5_μm_thick_by_direct_absorption_percent": 14.1}, "structure": {"cell": {"a": 3.114, "b": 6.466, "c": 5.705}, "sites": [["Ru", "2a", 0, 0.2333, 0], ["Sb", "2a", 0, 0.616, 0.1622], ["As", "2a", 0, 0.8903, 0.8082]], "relaxed_in": "r²SCAN", "starting_structure": "a calculated one from the Open Quantum Materials Database"}, "ground_state": {"method": "r²SCAN", "program": "dft", "energy_above_hull_meV_per_atom": 27, "magnetic_order": "none"}, "notes_on_the_results": {"notes": ["Every transition is moved up by 0.41 eV, which makes the least direct gap 0.97 eV, as in HSE06. The band gap in HSE06 is 0.64 eV, and without phonons nothing is absorbed between the two.", "The transition across r²SCAN's least direct gap, at a point near k = (0.26, 0.31, 0), is weak: its Kane energy 2|p|²/m is 0.03 eV, as a mean over polarisations (0.07 along a, 0.01 along b and 0.01 along c). The first transition at that point whose mean Kane energy is 1 eV or more lies 2.05 eV higher.", "Some polarisation reaches 1 per μm at 1.15 eV, and at 1.27 eV all of them do, a spread of 0.12 eV. By axis, it is first reached at 1.27 eV along a, 1.15 eV along b and 1.23 eV along c.", "Up to 8 eV, the mean ε₂, smoothed by 0.1 eV, has a peak of 29 at 4.1 eV.", "Light of 589 nm lies above the direct gap, so the index there is the real part of a complex one, which we haven't tested and which can change fast with the wavelength. The mean index rises by 0.2424 from 656 to 486 nm, for an Abbe number of 15.5, which doesn't count, since the crystal absorbs at or near those wavelengths.", "Sunlight (AM1.5G) offers 61.1 mA/cm² above the band gap of 0.64 eV, of which a film 500 nm thick on a mirror, with no reflection at its front, absorbs 42.3 by direct transitions. With only the radiative loss of a perfect absorber with that gap, a film's efficiency would be 14.1%. With so indirect a gap a real film also absorbs with a phonon's help, as silicon does, and could be far more efficient.", "Spin–orbit coupling, which is left out, narrows the least direct gap by 0.10 eV, and may move the onsets by as much.", "The remaining notes are on the crystal's structure and ground state.", "In r²SCAN, a gap as narrow as this crystal's is often half the real one, or less."]}, "run_times": {"this_property": ["HSE06 single point with band energies, 2 runs (6 atoms, 180 k-points): 44 s (bands at 7 k-points) and 53 s (bands at 13 k-points) on 16 vCPUs (Intel Xeon).", "r²SCAN single point with independent-particle optics (6 atoms, 270 k-points, 135-point k-mesh for the optics, 80 bands, k·p interpolation between the k-points): 52 s on 4 vCPUs (Intel Xeon).", "r²SCAN single point with independent-particle optics (6 atoms, 270 k-points, 1 k-point for the optics, 20 empty bands): 34 s on 4 vCPUs (Intel Xeon).", "Together these used 32 vCPU-minutes."]}}